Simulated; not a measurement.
{"formula": "Au3Ga", "space_group": "Imm2", "property": "Mössbauer parameters", "of": {"nucleus": "197Au"}, "method": {"name": "r²SCAN", "program": "dft", "known_error": "Those of linear gold(I) were 11 to 38% too small, and those of square-planar gold(III) up to 1.9 mm/s off, most of all where the measured one is near zero."}, "notes": ["Spin–orbit coupling is left out, which can move the gradients at and beside Au. In our tests it moved some heavy elements' by next to nothing, and Bi's in Bi₂Se₃ by over half."], "structure": {"cell": {"a": 2.878, "b": 9.061, "c": 5.338}, "sites": [["Au", "2a", 0, 0, 0], ["Au", "4d", 0, 0.2214, 0.4004], ["Ga", "2b", 0, 0.5, 0.0713]], "relaxed_in": "r²SCAN", "starting_structure": "a calculated one from the Alexandria database"}, "values": {"sites": {"Au1": {"isomer_shift_mm_per_s": null, "quadrupole_splitting_mm_per_s": 1.41, "Vzz_1e21_V_per_m2": 13.2, "asymmetry": 0.12, "Vzz_axis": "along c"}, "Au2": {"isomer_shift_mm_per_s": null, "quadrupole_splitting_mm_per_s": 1.0, "Vzz_1e21_V_per_m2": 8.6, "asymmetry": 0.78, "Vzz_axis": "at 42° to its shortest bond (to Ga)"}}}, "ground_state": {"method": "r²SCAN", "program": "dft", "energy_above_hull_meV_per_atom": 57, "magnetic_order": "none"}, "notes_on_the_results": {"notes": ["The parameters are for atoms at rest. Velocities are for the γ ray of 77.3 keV. The splitting has the sign of eQVzz, for the ground level's tabulated quadrupole moment Q of +547 mb (Stone, IAEA, INDC(NDS)-0833, 2021). A site's number counts its element's sites in the structure's order.", "At Au1 the isomer shift comes out as +0.95 mm/s.", "At Au2 the isomer shift comes out as +0.46 mm/s.", "By Löwdin's projections in the DFT code, Au1's d orbitals hold 9.71 electrons, and dxy + dx²−y² − (dxz + dyz)/2 − dz² is +0.04, with z along the axis of Vzz; Au2's d orbitals hold 9.70 electrons, and dxy + dx²−y² − (dxz + dyz)/2 − dz² is +0.03, with z along the axis of Vzz. These counts move charge from anions to cations, so they compare only between sites with like neighbours, and to about 0.03 electron. A positive imbalance makes Vzz more positive, but uneven p orbitals, which aren't counted, often outweigh it.", "The isomer shift is against a source in Pt, from the density at the nucleus by a straight line that is fitted to the measured shifts of 12 sites. It misses those by nearly a fifth of their range, so the shift isn't given as a value.", "The remaining notes are on the crystal's structure and ground state.", "Another structure of this formula, one from Alexandria in space group Cmcm, lies 34 meV per atom below the crystal."]}, "run_times": {"this_property": ["r²SCAN single point with electric field gradients (4 atoms, 14,580 k-points): 43 s on 16 vCPUs (Intel Xeon).", "r²SCAN single point with electric field gradients on a coarser k-mesh as a check (4 atoms, 6,000 k-points): 64 s on 4 vCPUs (Intel Xeon).", "r²SCAN single point (4 atoms, 3,072 k-points): 77 s on 4 vCPUs (Intel Xeon).", "Together these used 21 vCPU-minutes."]}}